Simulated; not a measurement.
{"formula": "ZnAl4As4Se", "space_group": "R3m", "property": "thermal expansion", "method": {"name": "the quasi-harmonic approximation to first order (Grüneisen's relation), by finite displacements in r²SCAN", "program": "The DFT code for the forces and stresses, with our own scripts for the phonons and their sums", "known_error": "In our test of r²SCAN on 31 insulators without moments, mostly simple and all bonded in three dimensions, the mean coefficient near 300 K was typically 9% from the measured one, and nine in ten were within 20%, while the seven whose axes were compared, all uniaxial, were typically 1 × 10⁻⁶/K off along an axis and 4 at worst, which a crystal that expands more may exceed."}, "notes": ["The phonons are frozen waves at 7 special wavevectors, in supercells of up to 40 atoms, with the crystal pulled and pushed by up to 0.8%.", "The modes and the stiffness are kept as at 0 K, so above 300 K a real crystal's coefficient usually rises further than these do.", "The full quasi-harmonic approximation, which lets the crystal soften as it swells and here, as a simplification, takes each frequency as a straight line in the strain, tends to overshoot in insulators.", "The listed modes are at the volume of 0 K, and their Grüneisen parameters are for pressure from all sides. A single mode's is less sure than a group's, above all at a low frequency.", "Left out are defects, melting and other changes of phase, and any anharmonicity beyond the modes' shift with strain.", "A mean coefficient is over the directions, and at one temperature unless a range is named. The bulk moduli are Reuss's bound. Those at 0 and 300 K are the static lattice's at those temperatures' volumes, so they have only the softening that comes from swelling. The modes are grouped by frequency, and their Grüneisen parameters are weighted by heat capacity. Those, the thermal pressures and any compliances are at the volume of 0 K with zero-point motion, and the mean coefficient is the thermal pressure over three times the modulus there.", "Wavevectors q are in the reciprocal axes of the conventional cell.", "The remaining notes are on the crystal's structure and ground state.", "The gap in r²SCAN is typically 20 to 30% too narrow, by our tests."], "values": {"mean_linear_expansion_at_300_K_1e-6_per_K": 5.2, "expansion_by_axis_at_300_K_1e-6_per_K": {"a": 5.0, "b": 5.0, "c": 5.5}, "thermal_pressure_by_axis_at_300_K_MPa_per_K": {"a": 1.1, "b": 1.1, "c": 1.1}, "compliances_at_0_K_per_TPa": {"S11 + S12": 6.17, "S13": -1.54, "S33": 7.68}, "mean_linear_expansion_by_temperature_1e-6_per_K": {"100 K": 1.4, "200 K": 4.1, "300 K": 5.2, "400 K": 5.6, "500 K": 5.8, "700 K": 6.0, "1000 K": 6.2, "1300 K": 6.2}, "mean_linear_expansion_from_300_to_1000_K_1e-6_per_K": 5.9, "fully_quasi_harmonic_expansion_at_300_K_1e-6_per_K": 5.3, "mean_gruneisen_parameter_at_300_K": 0.7, "mean_frequency_by_third_of_the_modes_cm-1": {"lowest": 96, "middle": 216, "highest": 352}, "gruneisen_parameter_by_third_of_the_modes": {"lowest": -0.4, "middle": 1.3, "highest": 1.3}, "part_of_mean_expansion_by_third_of_the_modes_1e-6_per_K": {"lowest": -1.0, "middle": 3.3, "highest": 2.9}, "thermal_pressure_at_300_K_MPa_per_K": 1.1, "zero_point_swelling_percent_of_volume": 0.43, "volume_at_300_K_Å3_per_atom": 23.01, "density_at_300_K_g_per_cm3": 3.98, "static_bulk_modulus_GPa": 73, "bulk_modulus_at_0_K_GPa": 72, "bulk_modulus_at_300_K_GPa": 72, "heat_capacity_at_constant_pressure_at_300_K_J_per_K_mol_atoms": 22.4, "specific_heat_at_300_K_J_per_g_K": 0.406, "calculated_wavevectors": [{"at": "q = (0, 0, 3/2)", "percent_of_zone": 6.2, "modes_as_cm-1_and_gruneisen_parameter": [[29, -0.2], [29, -0.2], [30, -0.1], [30, -0.1], [59, 1.1], [60, -0.9], [60, -0.9], [62, 1.1], [69, -0.7], [69, -0.7], [77, -1.0], [77, -1.0], [156, 0.9], [167, 1.0], [178, 2.16], [178, 2.16], [208, 0.79], [255, 1.31], [349, 1.36], [349, 1.36], [351, 1.32], [351, 1.32], [356, 1.25], [356, 1.25], [358, 1.19], [358, 1.19], [365, 1.08], [375, 1.03], [386, 1.01], [395, 0.97]]}, {"at": "q = (0, 1/4, 5/4)", "percent_of_zone": 25.0, "modes_as_cm-1_and_gruneisen_parameter": [[54, -0.6], [58, -0.5], [73, -0.5], [76, -0.1], [84, -0.5], [93, -0.7], [97, 0.1], [100, -0.8], [116, 0.0], [127, 0.7], [138, 0.4], [145, 0.9], [164, 1.0], [175, 1.08], [179, 2.24], [190, 1.29], [204, 1.43], [242, 1.42], [329, 1.5], [331, 1.44], [336, 1.39], [337, 1.52], [340, 1.46], [344, 1.4], [345, 1.26], [350, 1.33], [361, 1.17], [374, 1.09], [383, 1.07], [392, 1.01]]}, {"at": "q = (1/4, 0, 1)", "percent_of_zone": 12.5, "modes_as_cm-1_and_gruneisen_parameter": [[55, -0.6], [66, -0.3], [72, -0.4], [75, 0.0], [84, -0.6], [92, 0.0], [93, -0.6], [99, -0.8], [114, 0.3], [129, 0.6], [136, 0.1], [149, 1.0], [164, 1.1], [175, 1.02], [179, 2.24], [189, 1.33], [204, 1.42], [242, 1.42], [329, 1.5], [332, 1.44], [336, 1.38], [337, 1.52], [340, 1.47], [345, 1.39], [345, 1.27], [349, 1.33], [360, 1.17], [375, 1.1], [384, 1.05], [391, 1.01]]}, {"at": "q = (1/2, 0, 1/2)", "percent_of_zone": 6.2, "modes_as_cm-1_and_gruneisen_parameter": [[64, -0.9], [72, -1.0], [85, -1.0], [95, -0.4], [95, -0.9], [101, -1.0], [107, -1.1], [114, -0.5], [119, -0.4], [124, -0.1], [169, 1.0], [181, 2.29], [184, 1.6], [200, 1.03], [204, 1.09], [210, 1.1], [214, 1.01], [242, 1.39], [324, 1.66], [329, 1.58], [332, 1.65], [334, 1.5], [336, 1.58], [340, 1.51], [342, 1.35], [346, 1.43], [363, 1.15], [367, 1.13], [377, 1.05], [386, 0.98]]}, {"at": "q = (0, 1/2, 1)", "percent_of_zone": 12.5, "modes_as_cm-1_and_gruneisen_parameter": [[64, -0.8], [81, -0.4], [85, -1.0], [93, -0.6], [93, -1.0], [99, -0.6], [103, -0.9], [106, -1.1], [122, -0.4], [130, -0.3], [171, 1.09], [181, 2.29], [184, 1.59], [200, 1.12], [204, 1.07], [209, 0.91], [215, 1.13], [242, 1.39], [324, 1.65], [328, 1.59], [332, 1.65], [335, 1.59], [335, 1.47], [341, 1.5], [342, 1.37], [345, 1.43], [364, 1.17], [367, 1.11], [373, 1.06], [388, 0.97]]}, {"at": "q = (1/4, 1/4, 3/4)", "percent_of_zone": 25.0, "modes_as_cm-1_and_gruneisen_parameter": [[78, -0.3], [82, -0.4], [92, -0.5], [101, -0.5], [111, -0.5], [124, -0.2], [128, -0.1], [130, -0.1], [137, -0.2], [139, -0.2], [158, 1.1], [179, 1.53], [184, 1.17], [190, 1.37], [194, 1.37], [198, 1.24], [203, 1.4], [238, 1.43], [327, 1.56], [327, 1.55], [330, 1.5], [334, 1.5], [337, 1.5], [339, 1.46], [342, 1.51], [344, 1.48], [351, 1.28], [356, 1.2], [361, 1.12], [362, 1.12]]}, {"at": "q = (1/4, 1/4, 3/2)", "percent_of_zone": 12.5, "modes_as_cm-1_and_gruneisen_parameter": [[78, -0.2], [82, -0.4], [92, -0.5], [100, -0.6], [109, -0.5], [124, -0.1], [128, -0.2], [130, -0.1], [137, -0.2], [140, -0.2], [158, 1.1], [178, 1.47], [184, 1.24], [190, 1.35], [193, 1.37], [198, 1.24], [203, 1.4], [238, 1.43], [327, 1.56], [327, 1.55], [330, 1.5], [334, 1.51], [338, 1.55], [338, 1.35], [342, 1.52], [344, 1.53], [352, 1.28], [357, 1.18], [361, 1.12], [362, 1.12]]}]}, "structure": {"cell": {"a": 4.014, "c": 49.143}, "sites": [["Zn", "3a", 0, 0, 0], ["Al", "3a", 0, 0, 0.1986], ["Al", "3a", 0, 0, 0.3984], ["Al", "3a", 0, 0, 0.5984], ["Al", "3a", 0, 0, 0.7985], ["As", "3a", 0, 0, 0.0488], ["As", "3a", 0, 0, 0.2489], ["As", "3a", 0, 0, 0.4488], ["As", "3a", 0, 0, 0.8488], ["Se", "3a", 0, 0, 0.6476]], "relaxed_in": "r²SCAN", "starting_structure": "a calculated one, made by putting other elements into a structure from the Materials Project or the Crystallography Open Database and relaxing it with the learned potential PET-OMat"}, "ground_state": {"method": "r²SCAN", "program": "dft", "energy_above_hull_meV_per_atom": 4, "magnetic_order": "none"}, "notes_on_the_results": {"notes": ["As a check, a set that samples the zone more coarsely (2 special wavevectors, in supercells of up to 40 atoms) gives a mean coefficient of 5.5 × 10⁻⁶/K and a mean Grüneisen parameter of 0.73, both at 300 K. Along an axis the two sets' coefficients differ by up to 0.4 × 10⁻⁶/K. Both sets were chosen by the learned potentials PET-OMAD and PET-MAD, which give 4.2 and 5.3 × 10⁻⁶/K for the mean coefficient at 300 K, on structures that the potentials relaxed and DFT didn't.", "In the coarser set of wavevectors, the Grüneisen parameters of the groups of modes differ by up to 0.10, and their mean frequencies by up to 5%.", "Modes with a negative Grüneisen parameter cancel 18% of what the rest adds to the mean coefficient. In the coarser set that share is 14%.", "In DFT the crystal has no imaginary mode at the wavevectors that were calculated for these numbers, near the volume that zero-point motion gives it. It is stable throughout the zone in the learned potentials PET-OMAD, PET-MAD and PET-OMat, on structures that the potentials relaxed and DFT didn't.", "A separate calculation of its harmonic spectrum, by frozen waves, found no imaginary mode at its own wavevectors."]}, "run_times": {"this_property": ["The learned potential PET-OMAD, relaxation, and quasi-harmonic phonons in supercells (10-atom unit cell): 63 s on 4 vCPUs (AMD EPYC).", "The learned potential PET-MAD, relaxation, and quasi-harmonic phonons in supercells (10-atom unit cell): 90 s on 4 vCPUs (AMD EPYC).", "The learned potential PET-OMat, relaxation, and quasi-harmonic phonons in supercells (10-atom unit cell): 61 s on 4 vCPUs (AMD EPYC).", "r²SCAN single point, 28 runs (10 atoms, 121 k-points): 12 to 30 s each on 4 vCPUs, summing to 7.9 min.", "r²SCAN single point, 680 runs: from 11 s (20 atoms, 56 k-points) to 94 s (40 atoms, 30 k-points) on 16 vCPUs, summing to 5.9 h.", "Together these used 95 vCPU-hours."]}}